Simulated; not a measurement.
{"formula": "PbTeO3", "space_group": "P4_1", "property": "point defect", "of": {"defect": "Tl on Pb's site"}, "method": {"name": "HSE06 supercell at one k-point, with the atoms held where r²SCAN left them after a search in PBEsol, and corrected for its size", "program": "VASP 6.6.1, with our DFT code for the band gap and the permittivities, and pydefect 0.10.1 for the correction"}, "notes": ["Charges from +1 to −1 were calculated, in a supercell of 80 atoms whose images lie 10.7 Å apart. There, at one mean-value k-point, away from Γ, VASP relaxed nine defect structures with PBEsol, and then, with r²SCAN, the best at each charge that the defect held. A relaxation stops, often at its first step in the second functional, once it is predicted to gain under 4 meV more in the first or 8 meV in the second, and that gain is counted. One that runs out of steps may have up to 50 meV left. The size correction (after Kumagai and Oba) uses a static permittivity of 22 to 28 by axis.", "Spin–orbit coupling is left out, and could move a level in the 6p shell of Tl by half an eV or more, though hardly one in its 6s shell.", "Only the nearest neighbours are listed, so longer bonds may be left out.", "In such a compound of Pb, HSE06's gap may be too wide as well as too narrow, and the levels' depths err with it.", "The remaining notes are on the crystal's structure and ground state.", "The gap in r²SCAN is typically 20 to 30% too narrow, by our tests.", "With spin–orbit coupling a gap in r²SCAN is usually too narrow, so it needn't be nearer the real one than the gap without."], "structure": {"cell": {"a": 5.363, "c": 11.998}, "sites": [["Pb", "4a", 0.2442, 0.2441, 0], ["Te", "4a", 0.2497, 0.2562, 0.4913], ["O", "4a", 0.018, 0.6143, 0.3387], ["O", "4a", 0.0634, 0.8801, 0.9521], ["O", "4a", 0.1215, 0.4773, 0.5976]], "relaxed_in": "r²SCAN", "starting_structure": "a calculated one from the Materials Project"}, "values": {"host_band_gap_eV": 3.82, "stable_charges": [1, -1], "transition_levels": [{"charges": "+1/-1", "above_valence_band_eV": 1.36, "below_conduction_band_eV": 2.46}]}, "ground_state": {"method": "r²SCAN", "program": "our DFT code", "energy_above_hull_meV_per_atom": 0, "magnetic_order": "none"}, "notes_on_the_results": {"notes": ["VASP then ran HSE06 on three of the defect's structures and on the perfect cell, with the atoms held. Those are the states that were stable in r²SCAN or might become so, and the hybrid hasn't tested any other charge. The valence-band top is the perfect cell's highest level, moved by r²SCAN's step from its k-point to the true top, and the gap of 3.8 eV is HSE06's by our DFT code. These values leave out spin–orbit coupling, which narrows the ground state's gap by 0.19 eV.", "As the Fermi level rises through the gap, the defect's charge goes from +1 to −1. (+1/−1) lies 1.36 eV above the valence-band top and 2.46 eV below the conduction-band bottom. It takes more than one electron at once (negative U), and there the charge 0 lies 0.24 eV higher.", "Counting from the valence-band top, the study from r²SCAN's energies, in the same gap, has (+1/−1) at 1.33 eV.", "At a charge of −1, it has 6 O at 2.49 to 2.88 Å, where Pb had 6 O at 2.25 to 2.73 Å, and lies 0.3 Å off the site. At a charge of +1, it has 6 O at 2.17 to 2.53 Å, where Pb had 6 O at 2.25 to 2.73 Å, and lies 0.3 Å off the site."], "on_the_method": {"known_error": "Only two deep acceptors' levels were checked, which were 0.06 and 0.13 eV deeper than measured."}}, "run_times": {"this_property": ["Our DFT code, r²SCAN single point (20 atoms, 36 k-points): 16 s on 4 vCPUs (Intel Xeon 6975P-C).", "Our DFT code, HSE06 single point with band energies (20 atoms, 16 k-points, bands at 3 k-points): 86 s on 16 vCPUs (Intel Xeon).", "Our DFT code, r²SCAN single point with band energies (20 atoms, 64 k-points, bands at 4 k-points): 12 s on 4 vCPUs (AMD EPYC 9R45).", "Our DFT code, r²SCAN DFPT Γ-point phonons, permittivity and Born charges with their ground state (20 atoms, 36 k-points, further k-points of its own for the field's response): 4.5 min on 4 vCPUs (Intel Xeon Platinum 8375C).", "pydefect, finite-size charge corrections, 10 runs: 2 to 3 s each on 4 vCPUs (AMD EPYC), summing to 24 s.", "Its runs, timed or not, include those on the perfect crystal, and the semilocal search for the defect's structures."]}}